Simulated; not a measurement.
{"formula": "In2Te3", "space_group": "Imm2", "property": "the band gap in LAK, TASK, mTASK or HLE17, semilocal stand-ins for a hybrid", "method": {"name": "a meta-GGA made for gaps, starting from the crystal as relaxed in r²SCAN+rVV10", "program": "VASP 6.6.1", "settings": {"functional": "mTASK"}, "run_in": "mTASK", "in_general": "Each meta-GGA is self-consistent on the ground state's structure and magnetic order, without spin–orbit coupling. In our tests against measured gaps, mean errors for s–p semiconductors and wide-gap insulators were: TASK +0.1 and −0.5 eV, mTASK +0.4 and +0.5, LAK −0.2 and −2.4, HLE17 −0.3 and −1.7, and r²SCAN −0.6 and −2.5. All were low for oxides with empty d shells, and TASK averaged −0.7 in oxides and fluorides. VASP gives the levels, and our own scripts find the band edges. Any check in GPAW calls Libxc through a wrapper of our own for LAK and HLE17, and makes some of its PAW files afresh.", "caveats": ["The real crystal is zinc blende with a third of its In sites empty, at random or in a large superstructure. This is a small ordered model of it, in Imm2."]}, "values": {"band_gap_in_mTASK_in_eV": 1.45, "excess_of_the_least_direct_gap_over_the_band_gap_in_mTASK_in_eV": 0.06}, "structure": {"cell": {"a": 4.377, "b": 13.18, "c": 6.246}, "sites": [["In", "4d", 0, 0.16, 0], ["Te", "2a", 0, 0, 0.2784], ["Te", "4d", 0, 0.3502, 0.2086]], "relaxed_in": "r²SCAN+rVV10", "starting_structure": "a calculated one from the Materials Project"}, "notes_on_the_results": {"notes": ["Band gap in mTASK, by VASP, on the structure that r²SCAN+rVV10 gave: 1.45 eV, indirect, from the zone-boundary point k = (0, 1, 0) to Γ. The least direct gap is 1.51 eV, at Γ. Here k is in the reciprocal axes of the conventional cell.", "Band gap in r²SCAN+rVV10 itself, by our DFT code in the ground state: 0.56 eV, indirect, from the zone-boundary point k = (0, 1, 0) to Γ."]}, "run_times": {"this_calculation": ["VASP, mTASK ground state and band-edge search (5 atoms, 120 k-points): 4.9 min on 16 vCPUs (Intel Xeon)."]}}